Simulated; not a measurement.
{"formula": "Sc6AgZn3", "space_group": "P2_1/m", "property": "orbital make-up of the electronic states", "method": {"name": "r²SCAN, with Löwdin's projections of the states", "program": "our DFT code", "known_error": "In our tests on 61 crystals, our DFT code and VASP agreed within 0.05 eV on a centre and 1 point on a share nine times in ten, but another choice of orbitals often changes a share by 10 to 60% of itself, and typically moves a centre by 0.1 eV, or by 0.3 for an early metal's d and 0.7 for a metal's p."}, "notes": ["Our DFT code projects the states on free atoms' orbitals, made orthogonal by Löwdin's method, and our own script averages over energy, so counts and shares are approximate.", "A shell's centre is the mean energy of the middle 80% of its filled states, over all its element's atoms, and its marks are the means around their 10% and 90% points. Its count includes its share of the bonds, so a formally empty shell has one too.", "In our tests against measurement (in arXiv:1505.05245 and arXiv:2007.11150), r²SCAN put the d states of Zn and Cd 1.6 to 3.2 eV too high.", "Energies are from the Fermi level, and states are counted down to −12 eV, or −17 for Sc 3d and Zn 3d. A shell may have gaps between its marks, so its centre is a mean and needn't be a level. Weight in a distant band can pull a mark far out, and the centre too.", "Densities of states are of both spins, and are converged to about 5%, except beside narrow peaks and in dips. Those at the Fermi level are averaged over about 0.1 eV, so beside a steep edge they take in its tail.", "The rest of the states lies in shells that aren't named, such as most elements' outer s, or in no orbital, as between the atoms. Most metals' empty p shells aren't projected on, so their neighbours' counts and shares take in part of that weight.", "The d shell of Sc is wide enough to take in part of the neighbours' states, so its weight in the filled states and at the Fermi level can be too high."], "values": {"filled_shells": {"Sc 3d": {"electrons_per_atom": 2.0, "centre_eV": -1.29, "lower_mark_eV": -4.2, "upper_mark_eV": -0.2}, "Ag 4d": {"electrons_per_atom": 9.7, "centre_eV": -5.4, "lower_mark_eV": -5.6, "upper_mark_eV": -5.0}, "Zn 3d": {"electrons_per_atom": 9.9, "centre_eV": -7.15, "lower_mark_eV": -7.4, "upper_mark_eV": -6.9}}, "states_at_the_fermi_level_per_eV_per_atom": 0.81, "mean_states_per_eV_per_atom_in_ranges_from_the_fermi_level": {"−1.5 to 0 eV": 0.79, "−0.3 to 0 eV": 0.86, "0 to 0.3 eV": 0.74, "0 to 1.5 eV": 1.01}, "shares_at_the_fermi_level_percent": {"Sc 3d": 78, "Ag 4d": 1, "Zn 3d": 1, "the rest": 21}, "states_at_the_fermi_level_per_eV_per_atom_of_its_element": {"Sc 3d": 1.05, "Ag 4d": 0.071, "Zn 3d": 0.02}}, "structure": {"cell": {"a": 8.483, "b": 4.724, "c": 10.532, "beta": 108.04}, "sites": [["Sc", "2e", 0.0262, 0.25, 0.4032], ["Sc", "2e", 0.2445, 0.25, 0.0044], ["Sc", "2e", 0.3732, 0.25, 0.3363], ["Sc", "2e", 0.3795, 0.25, 0.617], ["Sc", "2e", 0.6548, 0.25, 0.1791], ["Sc", "2e", 0.8532, 0.25, 0.8196], ["Ag", "2e", 0.5575, 0.25, 0.8813], ["Zn", "2e", 0.1248, 0.25, 0.7237], ["Zn", "2e", 0.7282, 0.25, 0.5278], ["Zn", "2e", 0.9663, 0.25, 0.1191]], "relaxed_in": "r²SCAN", "starting_structure": "a calculated one from the Alexandria database"}, "ground_state": {"method": "r²SCAN", "program": "our DFT code", "energy_above_hull_meV_per_atom": 64, "magnetic_order": "none"}, "notes_on_the_results": {"notes": ["Within 1.5 eV of the Fermi level the density of states, per eV and atom and averaged over about 0.1 eV, is highest (1.43) at +0.55 eV. Within 1.5 eV of the Fermi level it is lowest (0.51) at the lower end of that range."]}, "run_times": {"this_property": ["Our DFT code, r²SCAN single point with density of states (20 atoms, 160 k-points, 784-point k-mesh for the density of states): 2.3 min on 16 vCPUs (Intel Xeon)."]}}